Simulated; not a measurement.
{"formula": "Sr2Pt4Bi3Sb", "space_group": "P-4m2", "property": "Bader charges", "method": {"name": "r²SCAN+rVV10, with Bader's analysis of the density", "program": "our DFT code", "known_error": "In our tests on over 100 crystals, our DFT code's and VASP's mean charges of an element differed by 0.01 e in the median, and by about 0.3 e at most, in perchlorates, where our DFT code's match a calculation with all the electrons."}, "notes": ["Sites are numbered by element in the order of the structure's list, and are given only where an element's atoms differ by 0.05 e or more.", "A Bader charge is not an oxidation state: in a salt it's usually smaller, and in an alloy it also counts how the atoms share the space.", "Our own script averages the atoms' charges, and gives any maximum of the density on a bond between two like atoms of a non-metal or metalloid to those atoms.", "Electrons between the atoms, as in an electride, count as an atom's unless the density has a maximum there.", "The values leave out spin–orbit coupling."], "structure": {"cell": {"a": 4.847, "c": 10.555}, "sites": [["Sr", "2g", 0, 0.5, 0.2388], ["Pt", "1a", 0, 0, 0], ["Pt", "1b", 0.5, 0.5, 0], ["Pt", "2g", 0, 0.5, 0.6184], ["Bi", "1c", 0.5, 0.5, 0.5], ["Bi", "2g", 0, 0.5, 0.8746], ["Sb", "1d", 0, 0, 0.5]], "relaxed_in": "r²SCAN+rVV10", "starting_structure": "a calculated one from the Alexandria database"}, "values": {"mean_charges_e": {"Sr": 1.46, "Pt": -1.04, "Bi": 0.34, "Sb": 0.22}, "charges_of_unlike_sites_e": {"Pt1": -0.94, "Pt2": -0.95, "Pt3": -1.13, "Bi1": 0.39, "Bi2": 0.32}, "mean_basin_volumes_Å3": {"Sr": 20.0, "Pt": 26.8, "Bi": 25.2, "Sb": 25.1}}, "ground_state": {"method": "r²SCAN+rVV10", "program": "our DFT code", "energy_above_hull_meV_per_atom": 65, "magnetic_order": "none"}, "run_times": {"this_property": ["Our DFT code, r²SCAN+rVV10 single point with Bader charges (10 atoms, 384 k-points): 43 s on 4 vCPUs (AMD EPYC)."]}}